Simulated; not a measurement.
{"material": "amorphous SiO₂/largely crystalline HfO₂ with an oxide layer of 50% Gd and 50% Nb", "family": "dipole layers between amorphous silica and largely crystalline hafnia", "design": {"dopant": "Nb", "codopant": "Gd", "share": 50}, "added_cations_1e14_per_cm2": {"Gd": 3.63, "Nb": 3.63}, "method": "Learned potentials made this structure. NEP89 quenched the two films, and PET-MAD relaxed them, and then, with every mass set to 25 u, melted the middle of the stack at 5000 K, held it at 3200 K for 4.5 ps, cooled it to 1400 K in 9 ps and then to 100 K, and relaxed it. r²SCAN in VASP at 420 eV (PAW, Γ point, dipole correction) then relaxed it for up to 12 steps, towards 0.12 eV/Å. Atoms tagged 0 stayed where the potentials put them, and those tagged 2 moved as one body. A threshold shift is the vacuum step of a blank, which is the same stack with a layer of HfO₂, less this stack's. The learned potential is poor for open 4f shells, so it melted Y in place of Gd, and only the DFT relaxation tells the two apart. There Gd is trivalent, with its 4f electrons held in the core, so their levels are left out of the gap. Our DFT code has no PAW file of Eu, Gd or Yb with 4f in the core, so VASP calculated these cells. The undoped ones are our DFT code's.", "check_against_measurements": "This method missed its check: for six elements, differences between mean shifts were 0.32 V off, where 0.25 was allowed and predicting no change gives 0.44. That supports a large change's direction, and not its size. The other quantities are unchecked. Measured with Gd alone, in other stacks: about −0.35 V from a cap of unknown dose, though +0.11 V without the gate's silicon overlayer (Caraveo-Frescas et al., Applied Physics Letters, 2012). No measured shift was compared for Nb.", "limits": "There is no silicon channel, gate metal or fixed charge, and the layer was put at the interface by hand. The potentials have no explicit long-range electrostatics. PET-MAD's energies favour large dipoles more than r²SCAN's do, so it probably exaggerates differences between layers. The slab's free faces can set its gap. The melt's height is fixed by an assumed volume for each oxide, which the added thickness mostly repeats.", "note": "This is one small glass. Its step scatters from glass to glass by 0.6 to 1.2 V, depending on the layer, so only the mean of many is a prediction. A state's shares are of its weight inside VASP's PAW spheres, and another division would give other shares.", "zero_of_the_shifts": "The blank only adds HfO₂ to HfO₂, which should shift nothing, yet its vacuum step lies 0.26 ± 0.05 V from that of the stack with no layer, for an unknown cause. So the zero of these shifts is unsure by about that much, and those from the blank were mostly more negative than the measured ones. This layer's mean shift is negative from the blank and positive from the stack with no layer, so the calculation doesn't show which way it moves a threshold.", "threshold_shift_of_all_cells_V": {"mean": -0.213, "standard_error": 0.074, "cells": 127, "mean_from_the_stack_with_no_layer": 0.05}, "r2SCAN": {"vacuum_step_hafnia_less_silica_eV": -1.436, "slab_gap_eV": 3.057, "highest_filled_state_shares": {"O": 0.93, "Si": 0.01, "Hf": 0.0, "Gd": 0.05, "Nb": 0.0}, "lowest_empty_state_shares": {"O": 0.14, "Si": 0.0, "Hf": 0.05, "Gd": 0.01, "Nb": 0.79}, "threshold_shift_V": 0.702, "largest_force_left_eV_per_angstrom": 0.085, "dopants": {"Gd": {"effective_coordination_number": 4.99, "oxygen_bond_angstrom": 2.274, "share_of_its_oxygens_on_Si": 0.38, "share_of_its_oxygens_on_Hf": 0.43}, "Nb": {"effective_coordination_number": 4.39, "oxygen_bond_angstrom": 1.938, "share_of_its_oxygens_on_Si": 0.15, "share_of_its_oxygens_on_Hf": 0.6}}, "Si_O_Si_bridges": 42, "oxygens_on_one_Si": 11, "O_O_bonds": 0}, "structure_from_the_learned_potentials": {"cell_angstrom": [10.5, 10.5, 30.0], "elements": "O O Si O O O O O O O Si O O O Si Si O O Si Si O O Si Si O O Si O Si Si O Si Si Si Si Si O Si Si O Si O Si O O O O O Si O O O O O O Si O O O O O O O Si O O Si O O O O O O Hf Hf Hf O O O Hf O O O O O Hf O O O Hf Hf Hf O O O Hf O O O O O Hf O O O O O O O Hf O O O O Hf O Hf O O Hf Hf O O O Hf O O O O O Hf O Hf Hf Hf Hf O Hf O O O Hf O Hf Gd Gd O Nb O Nb O Gd Gd Nb O O O O O O O O O O Nb O O O", "tags": "101000101101001011110110100000111000111111111010111100001000001000010111221122212111221111121222212112122121221211111212211122222221111211122221111111111111111111111111", "positions_angstrom": [[8.383, 8.698, 10.349], [10.096, 2.97, 6.366], [1.384, 9.737, 11.452], [10.276, 7.886, 8.489], [8.275, 9.634, 7.845], [0.673, 5.413, 7.607], [8.226, 4.615, 10.742], [6.567, 9.819, 5.701], [1.086, 6.332, 10.055], [0.284, 0.264, 12.079], [7.968, 6.648, 6.715], [6.186, 1.815, 11.557], [10.433, 0.871, 7.91], [6.603, 4.826, 8.707], [4.136, 0.769, 14.555], [10.237, 1.318, 6.355], [7.883, 5.018, 14.314], [10.065, 2.301, 13.422], [6.468, 0.434, 12.355], [1.505, 5.002, 10.853], [8.426, 7.992, 5.859], [3.761, 2.686, 11.537], [5.3, 3.125, 11.966], [3.906, 7.888, 8.265], [4.185, 7.825, 12.424], [9.047, 0.356, 5.731], [1.273, 0.52, 8.741], [5.052, 3.951, 6.885], [8.095, 9.594, 6.233], [8.754, 8.41, 8.797], [5.636, 4.416, 11.076], [4.24, 8.941, 11.306], [3.157, 2.749, 9.995], [2.573, 0.771, 6.201], [4.541, 2.48, 7.336], [5.128, 10.182, 6.366], [3.066, 10.074, 11.491], [9.518, 1.272, 12.328], [7.278, 8.111, 11.41], [7.716, 7.928, 12.905], [6.796, 5.212, 10.283], [6.031, 9.477, 11.428], [6.437, 4.442, 14.641], [2.589, 4.259, 9.89], [1.967, 8.878, 18.444], [2.347, 10.496, 7.637], [6.323, 8.853, 15.5], [4.578, 6.407, 8.116], [9.39, 3.547, 10.373], [0.256, 3.998, 11.104], [6.64, 6.784, 10.715], [9.118, 2.048, 10.914], [7.896, 7.128, 8.284], [5.435, 1.147, 7.048], [3.135, 2.264, 6.54], [9.962, 4.317, 7.328], [8.068, 0.435, 12.668], [4.354, 2.448, 8.942], [2.32, 7.533, 8.026], [6.473, 6.124, 6.357], [8.878, 5.3, 6.605], [1.109, 0.936, 5.52], [4.184, 8.447, 9.765], [0.96, 6.769, 8.501], [9.624, 3.639, 8.775], [4.681, 8.892, 7.251], [5.628, 5.337, 7.508], [1.916, 1.768, 9.599], [3.78, 10.468, 5.442], [1.268, 8.348, 12.222], [1.972, 5.234, 12.369], [1.051, 9.849, 9.837], [5.727, 5.64, 22.548], [6.982, 2.138, 24.129], [8.527, 3.862, 19.352], [5.926, 2.148, 20.481], [8.45, 5.642, 22.734], [5.728, 2.139, 22.547], [5.69, 0.39, 24.504], [5.542, 5.511, 17.162], [5.688, 7.395, 24.503], [4.542, 5.675, 19.069], [7.682, 0.908, 16.907], [7.111, 0.414, 20.605], [0.435, 3.891, 24.496], [9.566, 7.391, 23.022], [9.835, 7.441, 20.855], [7.167, 3.855, 20.884], [4.783, 2.385, 18.729], [3.312, 7.34, 19.213], [8.492, 0.451, 19.104], [6.984, 9.137, 24.129], [7.361, 9.252, 18.793], [3.202, 2.142, 22.743], [5.731, 9.136, 22.546], [9.565, 3.891, 23.021], [0.436, 0.39, 24.496], [4.591, 7.386, 20.929], [8.452, 9.14, 22.735], [4.541, 3.827, 20.864], [7.089, 7.244, 20.253], [4.314, 7.394, 23.033], [1.78, 4.008, 20.57], [8.132, 7.389, 24.552], [2.877, 3.891, 24.555], [1.847, 7.396, 20.6], [5.689, 3.893, 24.504], [2.13, 2.238, 18.825], [8.13, 3.891, 24.548], [1.727, 9.14, 24.129], [9.834, 3.942, 20.905], [0.435, 7.391, 24.496], [4.611, 8.886, 18.921], [6.907, 7.019, 17.232], [5.995, 5.563, 20.494], [2.852, 1.593, 14.108], [3.252, 3.887, 19.157], [0.478, 5.635, 22.539], [7.27, 2.227, 18.88], [1.728, 5.638, 24.128], [6.984, 5.641, 24.129], [0.897, 4.056, 15.969], [4.612, 0.43, 20.815], [1.943, 5.721, 18.588], [9.565, 0.392, 23.023], [3.2, 9.143, 22.743], [2.876, 0.391, 24.558], [3.201, 5.642, 22.742], [0.475, 2.139, 22.541], [8.131, 0.389, 24.551], [4.316, 0.392, 23.034], [9.758, 0.307, 20.793], [8.37, 7.463, 18.542], [0.62, 9.104, 20.397], [6.015, 9.087, 20.398], [4.317, 3.893, 23.032], [9.896, 9.148, 18.685], [0.75, 2.133, 20.369], [1.757, 0.299, 20.493], [0.477, 9.136, 22.541], [8.448, 2.14, 22.735], [1.729, 2.14, 24.127], [2.874, 7.391, 24.556], [0.559, 5.724, 20.367], [2.474, 7.088, 13.444], [3.363, 0.424, 18.981], [3.66, 4.368, 17.127], [2.124, 5.312, 16.352], [1.519, 7.202, 15.886], [4.979, 8.962, 16.628], [5.621, 3.546, 13.52], [7.704, 7.137, 14.936], [1.449, 3.231, 13.881], [6.155, 1.827, 17.064], [5.279, 0.317, 13.443], [9.772, 2.197, 18.975], [5.039, 1.686, 15.546], [6.415, 3.727, 16.2], [3.782, 9.85, 15.411], [4.125, 7.231, 17.024], [2.856, 5.208, 14.696], [5.657, 5.826, 15.115], [5.178, 0.183, 17.528], [0.587, 9.99, 16.004], [0.563, 8.565, 16.938], [9.349, 7.666, 16.641], [9.527, 5.657, 18.93], [6.893, 4.932, 18.653]]}, "structure_after_r2SCAN": {"cell_angstrom": [10.5, 10.5, 30.0], "elements": "O O Si O O O O O O O Si O O O Si Si O O Si Si O O Si Si O O Si O Si Si O Si Si Si Si Si O Si Si O Si O Si O O O O O Si O O O O O O Si O O O O O O O Si O O Si O O O O O O Hf Hf Hf O O O Hf O O O O O Hf O O O Hf Hf Hf O O O Hf O O O O O Hf O O O O O O O Hf O O O O Hf O Hf O O Hf Hf O O O Hf O O O O O Hf O Hf Hf Hf Hf O Hf O O O Hf O Hf Gd Gd O Nb O Nb O Gd Gd Nb O O O O O O O O O O Nb O O O", "tags": "101000101101001011110110100000111000111111111010111100001000001000010111221122212111221111121222212112122121221211111212211122222221111211122221111111111111111111111111", "positions_angstrom": [[8.359, 8.701, 10.333], [10.096, 2.97, 6.366], [1.361, 9.715, 11.435], [10.276, 7.886, 8.489], [8.275, 9.634, 7.845], [0.673, 5.413, 7.607], [8.233, 4.599, 10.749], [6.567, 9.819, 5.701], [1.034, 6.315, 10.048], [0.236, 0.24, 12.023], [7.968, 6.648, 6.715], [6.092, 1.714, 11.463], [10.433, 0.871, 7.91], [6.603, 4.826, 8.707], [3.997, 0.541, 14.45], [10.237, 1.318, 6.355], [7.799, 4.847, 14.193], [9.947, 2.251, 13.372], [6.411, 0.36, 12.296], [1.493, 4.99, 10.821], [8.426, 7.992, 5.859], [3.688, 2.675, 11.507], [5.25, 3.04, 11.904], [3.906, 7.888, 8.265], [4.184, 7.781, 12.397], [9.047, 0.356, 5.731], [1.273, 0.52, 8.741], [5.052, 3.951, 6.885], [8.095, 9.594, 6.233], [8.754, 8.41, 8.797], [5.639, 4.35, 11.066], [4.215, 8.907, 11.294], [3.128, 2.754, 9.955], [2.573, 0.771, 6.201], [4.541, 2.48, 7.336], [5.128, 10.182, 6.366], [3.048, 10.046, 11.48], [9.445, 1.215, 12.272], [7.249, 8.078, 11.355], [7.739, 7.873, 12.827], [6.792, 5.172, 10.285], [6.004, 9.41, 11.388], [6.361, 4.284, 14.556], [2.568, 4.264, 9.831], [1.733, 8.7, 18.255], [2.347, 10.496, 7.637], [6.241, 8.735, 15.24], [4.578, 6.407, 8.116], [9.384, 3.519, 10.368], [0.272, 3.941, 11.105], [6.613, 6.745, 10.684], [9.078, 2.012, 10.86], [7.896, 7.128, 8.284], [5.435, 1.147, 7.048], [3.135, 2.264, 6.54], [9.962, 4.317, 7.328], [8.005, 0.384, 12.604], [4.354, 2.448, 8.942], [2.32, 7.533, 8.026], [6.473, 6.124, 6.357], [8.878, 5.3, 6.605], [1.109, 0.936, 5.52], [4.171, 8.444, 9.754], [0.96, 6.769, 8.501], [9.624, 3.639, 8.775], [4.681, 8.892, 7.251], [5.628, 5.337, 7.508], [1.89, 1.774, 9.588], [3.78, 10.468, 5.442], [1.242, 8.322, 12.194], [1.992, 5.242, 12.31], [1.056, 9.836, 9.818], [5.459, 5.477, 22.33], [6.714, 1.975, 23.912], [8.306, 3.714, 19.166], [5.684, 1.981, 20.294], [8.182, 5.479, 22.517], [5.46, 1.976, 22.33], [5.422, 0.226, 24.286], [5.309, 5.359, 17.012], [5.42, 7.232, 24.286], [4.326, 5.508, 18.913], [7.567, 0.729, 16.806], [6.855, 0.276, 20.411], [0.167, 3.728, 24.278], [9.298, 7.228, 22.805], [9.564, 7.283, 20.64], [6.91, 3.716, 20.663], [4.576, 2.2, 18.535], [3.082, 7.163, 19.015], [8.264, 0.3, 18.93], [6.716, 8.974, 23.912], [7.167, 9.084, 18.694], [2.934, 1.978, 22.526], [5.463, 8.973, 22.328], [9.297, 3.728, 22.804], [0.168, 0.227, 24.279], [4.314, 7.224, 20.738], [8.184, 8.977, 22.518], [4.296, 3.652, 20.67], [6.823, 7.101, 20.139], [4.046, 7.23, 22.816], [1.536, 3.843, 20.381], [7.864, 7.226, 24.335], [2.609, 3.728, 24.338], [1.584, 7.227, 20.383], [5.421, 3.73, 24.287], [1.904, 2.093, 18.643], [7.862, 3.728, 24.33], [1.459, 8.976, 23.912], [9.587, 3.774, 20.71], [0.167, 7.227, 24.279], [4.4, 8.68, 18.741], [6.459, 7.074, 17.181], [5.764, 5.416, 20.315], [2.707, 1.331, 13.949], [3.034, 3.711, 18.988], [0.21, 5.472, 22.322], [7.058, 2.095, 18.738], [1.46, 5.475, 23.91], [6.716, 5.478, 23.911], [0.765, 3.857, 15.755], [4.358, 0.256, 20.599], [1.746, 5.522, 18.422], [9.297, 0.228, 22.806], [2.932, 8.98, 22.526], [2.608, 0.228, 24.341], [2.933, 5.479, 22.524], [0.207, 1.976, 22.324], [7.863, 0.226, 24.333], [4.048, 0.228, 22.817], [9.514, 0.15, 20.611], [8.099, 7.285, 18.45], [0.376, 8.94, 20.213], [5.764, 8.949, 20.224], [4.049, 3.73, 22.815], [9.653, 8.986, 18.526], [0.518, 1.969, 20.17], [1.499, 0.129, 20.25], [0.209, 8.973, 22.324], [8.18, 1.977, 22.518], [1.461, 1.977, 23.91], [2.606, 7.228, 24.339], [0.334, 5.551, 20.18], [2.455, 7.074, 13.468], [3.119, 0.232, 18.704], [3.52, 4.176, 17.0], [1.951, 5.153, 16.215], [1.255, 7.016, 15.733], [4.98, 8.683, 16.513], [5.536, 3.38, 13.471], [7.615, 6.998, 14.789], [1.413, 3.081, 13.676], [5.995, 1.662, 16.93], [5.226, 0.218, 13.38], [9.55, 2.041, 18.798], [4.781, 1.539, 15.472], [6.296, 3.574, 16.095], [3.685, 9.605, 15.269], [3.853, 7.006, 16.838], [2.822, 5.075, 14.613], [5.58, 5.683, 15.005], [5.114, -0.058, 17.382], [0.283, 9.811, 15.797], [0.299, 8.392, 16.79], [9.058, 7.431, 16.577], [9.327, 5.49, 18.769], [6.75, 4.912, 18.454]]}, "run_times": ["melt and quench of 2 cells with the learned potential PET-MAD, 64 runs (168 atoms): 2,176 to 6,065 s each on 4 vCPUs (AMD EPYC, Intel Xeon).", "r²SCAN relaxation in VASP, 128 runs (168 atoms): 936 to 8,833 s each on 16 vCPUs (AMD EPYC, Intel Xeon).", "HSE06 single point in VASP, 4 runs (168 atoms): 1,689 to 2,091 s each on 16 vCPUs (AMD EPYC)."]}